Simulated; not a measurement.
{"formula": "CeNiC2", "space_group": "Amm2", "property": "the elastic constants, and the bulk, shear and Young's moduli", "method": {"name": "small strains, starting from the crystal as relaxed in r²SCAN", "program": "our DFT code", "run_in": "r²SCAN", "as_run": ["Our DFT code strained the relaxed crystal, in r²SCAN."], "by_quantity": ["bulk modulus: r²SCAN, Hill's mean"], "in_general": "The cell is strained slightly along each independent direction, its atoms are relaxed, and the elastic constants are read from the stresses, in the ground state's own method and magnetic order. The moduli are Hill's means for a dense polycrystal at 0 K. They say how a perfect crystal gives at first, and nothing of when it yields or breaks. Our DFT code, VASP or ABINIT gives the forces and stresses, and our own scripts fit the constants to them. Outside our DFT code they also relax the atoms, and they correct VASP's stress for its cutoff."}, "notes": ["Our DFT code strained the relaxed crystal, in r²SCAN."], "values": {"bulk_modulus_in_GPa": 140, "shear_modulus_in_GPa": 86, "Young's_modulus_in_GPa": 213}, "structure": {"cell": {"a": 3.87, "b": 4.506, "c": 6.047}, "sites": [["Ce", "2a", 0, 0, 0], ["Ni", "2b", 0.5, 0, 0.3943], ["C", "4e", 0.5, 0.1524, 0.7036]], "relaxed_in": "r²SCAN", "starting_structure": "a calculated one from the Materials Project"}, "notes_on_the_results": {"notes": ["Elastic constants in GPa (atoms relaxed under strains of about 2%, x along a and y in the plane of a and b): C₁₁ = 195, C₁₂ = 66.0, C₁₃ = 77.7, C₂₂ = 324, C₂₃ = 124, C₃₃ = 251, C₄₄ = 116, C₅₅ = 80.5, C₆₆ = 74.0.", "A polycrystal, by Hill's mean: bulk modulus 140 GPa, shear modulus 85.6 GPa, Young's modulus 213 GPa, Poisson's ratio 0.25."]}, "run_times": {"this_calculation": ["Our DFT code, r²SCAN relaxation in a fixed cell for the elastic constants, 7 runs (8 atoms, 15×15×15 k-mesh, spin-polarised): from 4.4 min to 25 min (both of those: 6 steps) on 16 vCPUs (AMD EPYC), summing to 1.7 h."]}}